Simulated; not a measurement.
{"formula": "Hf3PdAu2Al3", "space_group": "P-62m", "property": "orbital make-up of the electronic states", "method": {"name": "r²SCAN, with Löwdin's projections of the states", "program": "our DFT code", "known_error": "In our tests on 61 crystals, our DFT code and VASP agreed within 0.05 eV on a centre and 1 point on a share nine times in ten, but another choice of orbitals often changes a share by 10 to 60% of itself, and typically moves a centre by 0.1 eV, or by 0.3 for an early metal's d and 0.7 for a metal's p."}, "notes": ["Our DFT code projects the states on free atoms' orbitals, made orthogonal by Löwdin's method, and our own script averages over energy, so counts and shares are approximate.", "A shell's centre is the mean energy of the middle 80% of its filled states, over all its element's atoms, and its marks are the means around their 10% and 90% points. Its count includes its share of the bonds, so a formally empty shell has one too.", "Energies are from the Fermi level, and states are counted down to −12 eV, or −17 for Hf 5d and Al 3p. A shell may have gaps between its marks, so its centre is a mean and needn't be a level. Weight in a distant band can pull a mark far out, and the centre too.", "Densities of states are of both spins, and are converged to about 5%, except beside narrow peaks and in dips. Those at the Fermi level are averaged over about 0.1 eV, so beside a steep edge they take in its tail.", "The rest of the states lies in shells that aren't named, such as most elements' outer s, or in no orbital, as between the atoms. Most metals' empty p shells aren't projected on, so their neighbours' counts and shares take in part of that weight.", "These states are calculated without spin–orbit coupling, which would split Au 5d and Hf 5d."], "values": {"filled_shells": {"Hf 5d": {"electrons_per_atom": 3.0, "centre_eV": -2.5, "lower_mark_eV": -6.5, "upper_mark_eV": -0.4}, "Pd 4d": {"electrons_per_atom": 9.2, "centre_eV": -4.42, "lower_mark_eV": -5.5, "upper_mark_eV": -3.0}, "Au 5d": {"electrons_per_atom": 9.4, "centre_eV": -5.92, "lower_mark_eV": -6.7, "upper_mark_eV": -4.5}, "Al 3p": {"electrons_per_atom": 2.5, "centre_eV": -3.39, "lower_mark_eV": -7.2, "upper_mark_eV": -0.7}}, "states_at_the_fermi_level_per_eV_per_atom": 0.27, "mean_states_per_eV_per_atom_in_ranges_from_the_fermi_level": {"−1.5 to 0 eV": 0.61, "−0.3 to 0 eV": 0.35, "0 to 0.3 eV": 0.22, "0 to 1.5 eV": 0.5}, "shares_at_the_fermi_level_percent": {"Hf 5d": 57, "Al 3p": 23, "Au 5d": 6, "Pd 4d": 4, "the rest": 10}, "states_at_the_fermi_level_per_eV_per_atom_of_its_element": {"Hf 5d": 0.47, "Pd 4d": 0.095, "Au 5d": 0.075, "Al 3p": 0.19}}, "structure": {"cell": {"a": 6.716, "c": 4.107}, "sites": [["Hf", "3f", 0.4178, 0, 0], ["Pd", "1a", 0, 0, 0], ["Au", "2d", "1/3", "2/3", 0.5], ["Al", "3g", 0.7575, 0, 0.5]], "relaxed_in": "r²SCAN", "starting_structure": "a calculated one from the Open Quantum Materials Database"}, "ground_state": {"method": "r²SCAN", "program": "our DFT code", "energy_above_hull_meV_per_atom": 0, "magnetic_order": "none"}, "notes_on_the_results": {"notes": ["Within 1.5 eV of the Fermi level the density of states, per eV and atom and averaged over about 0.1 eV, is highest (0.99) at +1.00 eV. It stays above half of that from +0.78 to +1.43 eV. Within 1.5 eV of the Fermi level it is lowest (0.19) at +0.25 eV."]}, "run_times": {"this_property": ["Our DFT code, r²SCAN single point with density of states (9 atoms, 324 k-points, 2,304-point k-mesh for the density of states): 29 s on 16 vCPUs (AMD EPYC)."]}}